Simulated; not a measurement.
{"formula": "Pb3Sn2GeTe6", "space_group": "C2/m", "property": "relaxed structure and formation energy", "method": {"name": "r²SCAN+rVV10", "program": "dft"}, "notes": ["A learned potential took the relaxation's first steps, and DFT finished it. No distortion of lower symmetry was looked for, except any that an order of spins or orbitals brings, so the crystal may be unstable against one.", "The hull is built from a list of measured and predicted phases of these elements, in the same method. Most of those were relaxed by a learned potential and then loosely by DFT, which in a few left the potential's cell as it was.", "Without spin–orbit coupling, which lowers free atoms of Tl, Pb, Bi and Po, the cohesive energy is too high.", "A label such as Pb1 counts that element's sites, in the structure's order.", "The formation energy is relative to fcc Pb, grey Sn, diamond Ge and trigonal Te.", "Our list of phases has no other structure of this formula, so none was compared.", "Without spin–orbit coupling, the gap in r²SCAN+rVV10 of a compound of Pb, Bi or Po can be far wider than the real one, as it is in PbTe and Bi₂Te₃.", "With spin–orbit coupling a gap in r²SCAN+rVV10 is usually too narrow, so it needn't be nearer the real one than the gap without."], "caution": "Some of these results are doubtful; see the notes after them.", "structure": {"cell": {"a": 19.592, "b": 4.482, "c": 8.999, "beta": 103.54}, "sites": [["Pb", "2a", 0, 0, 0], ["Pb", "4i", 0.332, 0, 0.6656], ["Sn", "4i", 0.3352, 0, 0.169], ["Ge", "2c", 0, 0, 0.5], ["Te", "4i", 0.1589, 0, 0.5854], ["Te", "4i", 0.1683, 0, 0.0796], ["Te", "4i", 0.4998, 0, 0.2671]], "relaxed_in": "r²SCAN+rVV10", "before_relaxation": {"source": "a calculated one from the Alexandria database", "space_group": "C2/m", "cell": {"a": 19.798, "b": 4.53, "c": 9.103, "beta": 103.54}, "sites": [["Pb", "2a", 0, 0, 0], ["Pb", "4i", 0.3322, 0, 0.6655], ["Sn", "4i", 0.3352, 0, 0.1689], ["Ge", "2c", 0, 0, 0.5], ["Te", "4i", 0.1587, 0, 0.585], ["Te", "4i", 0.1683, 0, 0.0793], ["Te", "4i", 0.4998, 0, 0.2679]]}}, "values": {"formation_energy_eV_per_atom": -0.326, "energy_above_hull_meV_per_atom": 25, "cohesive_energy_eV_per_atom": 3.27, "band_gap_eV": 0.52, "gap_is_direct": true, "least_direct_gap_eV": 0.52, "density_g_per_cm3": 7.34, "volume_Å3_per_atom": 32.01, "magnetic_order": "none", "formation_energy_with_spin_orbit_eV_per_atom": -0.278, "band_gap_with_spin_orbit_eV": 0.0, "states_at_fermi_level_with_spin_orbit_per_eV_per_atom": null, "dimensions_of_bonding": 3, "is_polar": false, "nearest_neighbours_Å": {"Ge–Te": 3.03, "Sn–Te": 3.13, "Pb–Te": 3.21}, "neighbours": {"Pb1": "6 Te (2 at 3.21 and 4 at 3.29 Å) [PbTe₆ octahedron, angles 86 to 94°]", "Pb2": "6 Te (3 at 3.21, 2 at 3.22 and 1 at 3.30 Å) [PbTe₆ octahedron, angles 85 to 94°]", "Sn": "6 Te at 3.13 to 3.18 Å [SnTe₆ octahedron, angles 86 to 93°]", "Ge": "6 Te (2 at 3.03 and 4 at 3.07 Å) [GeTe₆ octahedron, angles 86 to 94°]", "Te1": "1 Ge at 3.03 Å, 2 Sn at 3.13 Å and 3 Pb (2 at 3.22 and 1 at 3.30 Å)", "Te2": "3 Sn (2 at 3.16 and 1 at 3.18 Å) and 3 Pb at 3.21 Å", "Te3": "2 Ge at 3.07 Å, 1 Sn at 3.14 Å and 3 Pb (1 at 3.21 and 2 at 3.29 Å)"}, "lowest_mixture_of_other_formulas": [{"formula": "PbTe", "space_group": "Fm-3m", "share_of_atoms": 0.5, "formation_energy_eV_per_atom": -0.489, "structure_is_from": "the Materials Project"}, {"formula": "SnTe", "space_group": "Fm-3m", "share_of_atoms": 0.333, "formation_energy_eV_per_atom": -0.283, "structure_is_from": "the Materials Project"}, {"formula": "GeTe", "space_group": "R-3m", "share_of_atoms": 0.167, "formation_energy_eV_per_atom": -0.069, "structure_is_from": "Alexandria"}], "energy_above_that_mixture_meV_per_atom": 25}, "notes_on_the_results": {"notes": ["The values with spin–orbit coupling rest on a further run, with no atom moved. All the others leave it out. In our tests on four compounds of Pb, formation energies lay 0.12 eV per atom below measured enthalpies on average without the coupling, and 0.03 below with it. Its states at the Fermi level have no value with spin–orbit coupling, since the mesh of k-points doesn't resolve so few.", "With a gap as narrow as this crystal's, r²SCAN+rVV10 can put the wrong valley lowest, as it does in Ge.", "Through its 6 Te, Pb1 shares edges with 6 Pb, 4 Sn and 2 Ge, and corners with 2 Sn and 4 Ge. Through its 6 Te, Pb2 shares edges with 6 Pb, 4 Sn and 2 Ge, and corners with 5 Sn and 1 Ge. Through its 6 Te, Sn shares edges with 6 Pb, 4 Sn and 2 Ge, and corners with 6 Pb. Through its 6 Te, Ge shares edges with 6 Pb, 4 Sn and 2 Ge, and corners with 6 Pb.", "No moments survive from a start with parallel spins.", "The band gap is direct, at the zone-boundary point k = (1, 0, 0). Here k is in the reciprocal axes of the conventional cell.", "With spin–orbit coupling it has no gap, as the valence and conduction bands touch."], "on_the_method": {"known_error": "On compounds with a large volume per atom in our tests, it missed measured formation enthalpies by 0.06 eV per atom and volumes by 1.7% on average. Its competing phases and elements may have used any of our builds. Put on one zero, their energies agreed within 0.13 meV per atom in nine of ten, but about one magnetic run in fifty ended in another state."}}, "run_times": {"relaxation_and_ground_state": ["The learned potential PET-MAD, first guess at the structure, which DFT may not use (12 atoms): 9 s on 4 vCPUs (AMD EPYC).", "r²SCAN+rVV10 single point, 2 runs (12 atoms): 16 s (36 k-points) and 34 s (24 k-points, spin-polarised) on 4 vCPUs (Intel Xeon).", "r²SCAN+rVV10 relaxation, 2 runs (12 atoms): 24 s (60 k-points, 6 steps) and 26 s (120 k-points, 5 steps) on 16 vCPUs (Intel Xeon).", "r²SCAN+rVV10 single point with band energies, 2 runs (12 atoms, 80 k-points): 11 s (bands at 33 k-points) and 25 s (bands at 86 k-points) on 16 vCPUs (Intel Xeon).", "r²SCAN+rVV10+SOC single point with band energies (12 atoms, 36 k-points, bands at 8 k-points): 28 s on 16 vCPUs (Intel Xeon).", "r²SCAN+rVV10+SOC single point with density of states (12 atoms, 80 k-points, 640-point k-mesh for the density of states): 2.4 min on 16 vCPUs (Intel Xeon).", "Together these used 72 vCPU-minutes."]}}